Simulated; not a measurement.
{"formula": "Pb7Fe7F34", "space_group": "P-1", "property": "relaxed structure and formation energy", "method": {"name": "r²SCAN+U (U = 2.5 eV on Fe)", "program": "dft", "known_error": "On oxides and halides with a U in our tests, it missed measured formation enthalpies by 0.03 eV per atom and volumes by 1% on average. Its competing phases and elements may have used any of our builds. Put on one zero, their energies agreed within 0.13 meV per atom in nine of ten, but about one magnetic run in fifty ended in another state."}, "notes": ["A learned potential took the relaxation's first steps, and DFT finished it. No distortion of lower symmetry was looked for, except any that an order of spins or orbitals brings, so the crystal may be unstable against one.", "The values with spin–orbit coupling rest on a further run, with no atom moved and the spins started along c. All the others leave it out. In our tests on four compounds of Pb, formation energies lay 0.12 eV per atom below measured enthalpies on average without the coupling, and 0.03 below with it.", "The hull is built from a list of measured and predicted phases of these elements, in the same method. Most of those were relaxed by a learned potential and then loosely by DFT, which in a few left the potential's cell as it was.", "The energies of the metals with a U, and of O₂, F₂ and Cl₂, each have a shift that is fitted to measured formation enthalpies.", "In our tests on fluorides of Cr and Co, the method favoured the metal's higher valence by about 0.2 eV per metal atom, which bears on the energy above the hull.", "A label such as Pb1 counts that element's sites, in the structure's order.", "The formation energy is relative to fcc Pb, Fe's fitted energy and F₂'s fitted energy.", "In our tests on five chlorides and bromides, the gap in r²SCAN with a U was up to 1.5 eV too narrow. We have tested no fluoride, whose gap may be several eV too narrow.", "r²SCAN+U can choose the wrong magnetic order, or give one to a crystal that really has none.", "With a U, an order of the d orbitals can distort a crystal far more than it really does."], "caution": "Some of these results are doubtful; see the notes after them.", "values": {"formation_energy_eV_per_atom": -2.617, "energy_above_hull_meV_per_atom": 4, "band_gap_eV": 0.97, "gap_is_direct": false, "least_direct_gap_eV": 1.01, "density_g_per_cm3": 6.04, "volume_Å3_per_atom": 14.25, "magnetic_order": "ferrimagnetic", "kind_of_order_is_decided_in_this_method": false, "net_moment_μB_per_formula_unit": 6.0, "formation_energy_with_spin_orbit_eV_per_atom": -2.559, "band_gap_with_spin_orbit_eV": 0.96, "dimensions_of_bonding": 3, "is_polar": false, "nearest_neighbours_Å": {"Fe–F": 1.89, "Pb–F": 2.42}, "neighbours": {"Pb1": "10 F at 2.51 to 2.84 Å", "Pb2 and Pb4": "7 F at 2.42 to 2.88 Å [more F from 2.97 Å]", "Pb3": "8 F at 2.45 to 2.91 Å [1 more F at 3.03 Å]", "Fe1": "6 F (2 at 2.02, 2 at 2.09 and 2 at 2.12 Å) [FeF₆ octahedron, angles 82 to 98°]", "Fe2, Fe3 and Fe4": "6 F at 1.89 to 2.02 Å [FeF₆ octahedron, angles 85 to 96°]", "F1, F2, F3, F4, F6, F11, F16 and F17": "1 Fe at 1.92 to 2.02 Å and 2 Pb at 2.42 to 2.74 Å", "F5, F7 and F8": "1 Fe at 1.90 to 1.92 Å and 2 Pb (1 at 2.48 to 2.49 and 1 at 2.78 to 2.84 Å)", "F9": "1 Fe at 2.02 Å and 3 Pb (1 at 2.44, 1 at 2.87 and 1 at 2.88 Å)", "F10": "1 Fe at 1.89 Å and 1 Pb at 2.51 Å (Fe–F–Pb 172°)", "F12, F13 and F15": "2 Fe at 1.93 to 2.09 Å (140 to 146° apart)", "F14": "2 Fe at 1.93 and 2.12 Å (146° apart) and 1 Pb at 2.91 Å"}, "shortest_distances_of_other_pairs_Å": {"Pb–Fe": 3.54, "Fe–Fe": 3.66}, "lowest_mixture_of_other_formulas": [{"formula": "Pb3Fe2F12", "space_group": "P-1", "share_of_atoms": 0.826, "formation_energy_eV_per_atom": -2.625, "structure_is_from": "the Materials Project"}, {"formula": "FeF3", "space_group": "R-3c", "share_of_atoms": 0.111, "formation_energy_eV_per_atom": -2.638, "structure_is_from": "the Materials Project"}, {"formula": "FeF2", "space_group": "P4_2/mnm", "share_of_atoms": 0.062, "formation_energy_eV_per_atom": -2.537, "structure_is_from": "the Materials Project"}], "energy_above_that_mixture_meV_per_atom": 4}, "measured": ["Measured at an unlisted temperature, in space group C2/m: a = 16.375 Å, b = 11.233 Å, c = 7.615 Å and β = 102.67° (Pierrard et al., Zeitschrift für anorganische und allgemeine Chemie, 1996; COD 1000424). The relaxed volume is 0.1% larger. The relaxed crystal is less symmetric than the measured one: its cell's shape differs by strains of up to 0.5%, and its atoms are displaced by up to 0.16 Å.", "Measured on Fe7Pb7F34 (C2/m): volume 14.24 Å³/atom (diffraction)."], "structure": {"cell": {"a": 7.637, "b": 9.897, "c": 9.918, "alpha": 69.02, "beta": 79.93, "gamma": 79.88}, "sites": [["Pb", "1a", 0, 0, 0], ["Pb", "2i", 0.0962, 0.7389, 0.7423], ["Pb", "2i", 0.2934, 0.1613, 0.5448], ["Pb", "2i", 0.2982, 0.548, 0.1597], ["Fe", "1h", 0.5, 0.5, 0.5], ["Fe", "2i", 0.1984, 0.8639, 0.3505], ["Fe", "2i", 0.1994, 0.3544, 0.8619], ["Fe", "2i", 0.4648, 0.1663, 0.1642], ["F", "2i", 0.0026, 0.0088, 0.2605], ["F", "2i", 0.0114, 0.4925, 0.7583], ["F", "2i", 0.018, 0.2532, 0.0137], ["F", "2i", 0.0202, 0.7542, 0.4952], ["F", "2i", 0.1834, 0.7784, 0.2089], ["F", "2i", 0.1901, 0.489, 0.9639], ["F", "2i", 0.1953, 0.2097, 0.7782], ["F", "2i", 0.1957, 0.9657, 0.4827], ["F", "2i", 0.2279, 0.2505, 0.2469], ["F", "2i", 0.2979, 0.897, 0.9], ["F", "2i", 0.3202, 0.428, 0.4221], ["F", "2i", 0.3734, 0.9832, 0.2105], ["F", "2i", 0.3742, 0.4581, 0.7136], ["F", "2i", 0.3898, 0.7221, 0.4383], ["F", "2i", 0.3937, 0.2321, 0.9704], ["F", "2i", 0.4628, 0.6443, 0.8796], ["F", "2i", 0.4674, 0.8934, 0.6432]], "relaxed_in": "r²SCAN+U (U = 2.5 eV on Fe)", "before_relaxation": {"source": "a measured one from the Crystallography Open Database", "space_group": "C2/m", "cell": {"a": 16.375, "b": 11.233, "c": 7.615, "beta": 102.67}, "sites": [["Pb", "2a", 0, 0, 0], ["Pb", "4i", 0.2585, 0, 0.1012], ["Pb", "8j", 0.1463, 0.3089, 0.2955], ["Fe", "2d", 0, 0.5, 0.5], ["Fe", "4i", 0.164, 0, 0.5346], ["Fe", "8j", 0.1072, 0.2451, 0.8002], ["F", "4i", 0.099, 0, 0.2985], ["F", "4i", 0.2467, 0, 0.7667], ["F", "4i", 0.4282, 0, 0.6824], ["F", "8j", 0.0058, 0.2198, 0.1951], ["F", "8j", 0.0826, 0.3649, 0.6161], ["F", "8j", 0.0983, 0.1197, 0.6171], ["F", "8j", 0.1246, 0.3682, 0.9808], ["F", "8j", 0.1331, 0.1248, 0.9912], ["F", "8j", 0.2243, 0.2605, 0.8038], ["F", "8j", 0.2315, 0.1221, 0.4593]]}}, "notes_on_the_results": {"notes": ["The crystal's relaxation began in space group C2/m with 48 atoms in the primitive cell, and didn't keep that symmetry.", "Through its 7 to 10 F, each Pb shares edges with 2 to 3 Pb and 1 to 4 Fe, and corners with 2 to 4 Pb and 2 to 5 Fe. Through its 6 F, Fe1 shares edges with 2 Pb, and corners with 2 Pb and 4 Fe (Fe–F–Fe 146°). Through its 6 F, Fe2 shares edges with 2 Pb, and corners with 5 Pb and 2 Fe (Fe–F–Fe 140 to 146°). Through their 6 F, Fe3 and Fe4 each share edges with 2 Pb, and corners with 4 Pb and 2 Fe (Fe–F–Fe 140 to 146°).", "Another structure of this formula, a measured one (COD 1000424) in space group C2/m, is level with the crystal, and has nearly the same volume.", "The magnetic order is undecided, since the lowest states are too close to rank with confidence.", "Occupations of the d shells' natural orbitals, out of 1 for each spin, with U = 2.5 eV on Fe: Fe1, majority 1.00 × 3, 0.99 × 2 and minority 1.00, 0.09, 0.06, 0.03 × 2; Fe4, majority 0.99 × 5 and minority 0.21, 0.20, 0.08 × 3; Fe2, majority 1.00, 0.99 × 4 and minority 0.21, 0.19, 0.09, 0.08, 0.07; Fe3, majority 1.00, 0.99 × 4 and minority 0.21, 0.19, 0.09, 0.08, 0.07.", "The electrons with a U may settle in several states, and this is the lowest that a search found in this cell. The orbitals with a U have less symmetry than the starting structure, and the atoms were free to follow.", "The band gap runs from the top of the valence bands at the zone-boundary point k = (0.5, 0.5, 0.5) in the majority spin to the bottom of the conduction bands at the zone-boundary point k = (0.5, 0.5, 0.5) in the other. The least direct gap within one spin lies at the zone-boundary point k = (0.5, 0, 0). Here k is in the reciprocal axes of the conventional cell."]}, "run_times": {"relaxation_and_ground_state": ["The learned potential PET-OMat, first guess at the structure, which DFT may not use (48 atoms): 8 s on 4 vCPUs (AMD EPYC).", "r²SCAN+U single point, 58 runs: from 13 s (48 atoms, 8 k-points, spin-polarised, light settings) to 2.3 min (96 atoms, 12 k-points, spin-polarised, light settings) on 16 vCPUs, summing to 52 min.", "r²SCAN+U search for the lowest filling of the orbitals, 3 runs (48 atoms, spin-polarised, light settings): from 84 s (8 k-points) to 7.6 min (6 k-points) on 16 vCPUs (AMD EPYC), summing to 14 min.", "r²SCAN+U relaxation, 9 runs (spin-polarised): from 61 s (48 atoms, 36 k-points, 2 steps) to 17 min (96 atoms, 18 k-points, 9 steps) on 16 vCPUs (AMD EPYC), summing to 49 min.", "r²SCAN+U single point with band energies, 3 runs (48 atoms, spin-polarised): from 43 s (24 k-points, bands at 16 k-points) to 3.3 min (64 k-points, bands at 145 k-points) on 16 vCPUs (AMD EPYC), summing to 5.2 min.", "r²SCAN+U+SOC single point with band energies (48 atoms, 24 k-points, bands at 16 k-points): 3.6 min on 16 vCPUs (AMD EPYC).", "Together these used 33 vCPU-hours."]}}